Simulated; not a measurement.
{"formula": "SrCuScS3", "space_group": "Cmcm", "property": "dielectric response", "method": {"name": "r²SCAN perturbation theory, at 0 K", "program": "dft", "known_error": "In our tests against measurements, in r²SCAN, electronic permittivities over 5, in transition metals' compounds, were typically 16% too high (12 crystals), and static ones under 20 in those compounds were 13% off (10, mostly measured at room temperature)."}, "notes": ["In our tests on crystals that have gaps under 1.5 eV and no Pb or Bi, the electronic permittivity was up to 40% off.", "Our six compounds of Cu had electronic permittivities 15 to 38% too high.", "The indices and the reflectance, at normal incidence, hold well below the gap and above the vibrations, and the polarisability is by Clausius and Mossotti's relation. A single permittivity is a mean over directions, and the single index and the reflectance follow from the mean electronic permittivity. The principal indices are listed lowest first, and the birefringence is their spread.", "Tensors have x along a and y in the plane of a and b, and a Born tensor is that of the atom at its site's listed position, with a row for each direction of the field. An element's sites are numbered in the structure's order.", "The listed frequencies are harmonic, at Γ and transverse, with each degenerate set given once. Stability away from Γ wasn't calculated.", "The remaining notes are on the crystal's structure and ground state.", "r²SCAN puts Cu's and Ag's filled d levels too high, so such a compound's gap is typically 0.6 to 1.1 eV too narrow, and can close."], "caution": "Some of these results are doubtful; see the notes after them.", "values": {"static_permittivity": 17.5, "electronic_permittivity": 6.82, "ionic_permittivity": 10.7, "refractive_index": 2.61, "principal_refractive_indices": [2.424, 2.685, 2.718], "birefringence": 0.294, "reflectance_below_the_gap": 0.199, "electronic_polarisability_Å3_per_formula_unit": 19.0, "static_permittivity_tensor": [[19.1, 0, 0], [0, 12.8, 0], [0, 0, 20.8]], "electronic_permittivity_tensor": [[7.21, 0, 0], [0, 5.88, 0], [0, 0, 7.39]], "born_charges_e": [{"site": "Sr", "mean": 2.83, "tensor": [[2.45, 0, 0], [0, 3.53, 0], [0, 0, 2.49]]}, {"site": "Cu", "mean": 0.18, "tensor": [[0.17, 0, 0], [0, 0.27, 0], [0, 0, 0.11]]}, {"site": "Sc", "mean": 3.91, "tensor": [[4.71, 0, 0], [0, 2.2, 0.17], [0, 0.18, 4.83]]}, {"site": "S1", "mean": -2.23, "tensor": [[-1.72, 0, 0], [0, -1.7, 0], [0, 0, -3.26]]}, {"site": "S2", "mean": -2.34, "tensor": [[-2.81, 0, 0], [0, -2.15, 0.22], [0, 0.41, -2.08]]}], "infrared_active_frequencies_cm-1": [69, 100, 119, 128, 138, 142, 155, 198, 218, 232, 264, 281, 287, 292, 293, 318], "permittivity_that_each_adds": [0.94, 0.1, 0.0, 0.64, 0.81, 0.12, 1.07, 3.73, 0.0, 2.54, 0.0, 0.12, 0.27, 0.32, 0.05, 0.01], "other_optical_frequencies_cm-1": [75, 80, 92, 104, 108, 115, 131, 192, 200, 204, 229, 252, 270, 277, 284, 304, 316], "highest_polar_longitudinal_frequency_cm-1": 345}, "structure": {"cell": {"a": 3.827, "b": 12.906, "c": 9.744}, "sites": [["Sr", "4c", 0, 0.2522, 0.25], ["Cu", "4c", 0, 0.5292, 0.25], ["Sc", "4a", 0, 0, 0], ["S", "4c", 0, 0.9275, 0.25], ["S", "8f", 0, 0.3679, 0.5587]], "relaxed_in": "r²SCAN", "starting_structure": "a calculated one, made by putting other elements into a structure from the Materials Project or the Crystallography Open Database and relaxing it with the learned potential PET-OMat"}, "ground_state": {"method": "r²SCAN", "program": "dft", "energy_above_hull_meV_per_atom": 0, "magnetic_order": "none"}, "notes_on_the_results": {"notes": ["The k-mesh may be coarse for the vibrations. It wasn't refined further, since a small error in their forces would change the static permittivity by under 4%.", "The least direct gap is only 1.33 eV in r²SCAN, whose gaps are usually too narrow, so the electronic permittivity and the figures that grow with it may be too large. In our tests r²SCAN's ε∞ was 7% above measurement in GaAs, but 29% in Cu₂O, whose band edge has d states.", "Of the 10.7 that the ions add to the mean permittivity, 3.73 comes from the vibration at 198 cm⁻¹ (kinetic energy 55% S and 41% Sc), 2.54 from that at 232 cm⁻¹ (50% S and 42% Sc) and 1.07 from that at 155 cm⁻¹ (39% Sr, 36% S and 19% Sc). The lowest vibration that adds 0.1 or more is at 69 cm⁻¹ (54% Sr, 18% S, 14% Sc and 14% Cu), and adds 0.94. The polar vibrations' mean frequency, weighted by what each adds and taken over inverse squares, is 148 cm⁻¹.", "The lowest optical vibration's kinetic energy is 54% Sr, 18% S, 14% Sc and 14% Cu, and the highest one's 57% S and 40% Sc.", "The structure's symmetry forbids piezoelectricity."]}, "run_times": {"this_property": ["r²SCAN DFPT Γ-point phonons, permittivity and Born charges with their ground state (12 atoms, 96 k-points, further k-points of its own for the field's response): 53 s on 16 vCPUs (AMD EPYC)."]}}